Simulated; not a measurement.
{"formula": "AgZn2InTe4", "space_group": "I-42m", "property": "vacancy", "of": {"defect": "Te vacancy", "charge": 0}, "method": {"name": "r²SCAN+rVV10 supercell, relaxed in a fixed cell", "program": "dft", "known_error": "In 25 pure metals the vacancy's energy was 0.3 eV from the measured one on average and up to 1.1 eV off, and five vacancies other than O's in compounds with a gap were 0.2 to 1.1 eV too low; no alloy or metallic compound was checked, and of magnetic compounds only two oxides, whose O vacancies were 0.3 and 0.9 eV too high."}, "notes": ["It is in a supercell of 64 atoms that repeats every 12.5 Å.", "In the compound the chemical potential of Te is at most its element's, and wherever it is lower, the vacancy costs less by as much.", "Only the neutral defect was calculated, though in a crystal with a gap a charged one may cost less.", "The values leave out spin–orbit coupling.", "The remaining notes are on the crystal's structure and ground state.", "r²SCAN+rVV10 puts Cu's and Ag's filled d levels too high, so such a compound's gap is typically 0.6 to 1.1 eV too narrow, and can close.", "With spin–orbit coupling a gap in r²SCAN+rVV10 is usually too narrow, so it needn't be nearer the real one than the gap without."], "values": {"formation_energy_with_its_atom_put_in_its_element_eV": 2.36, "the_same_with_no_atom_moved_eV": 3.76, "element_as": "trigonal Te (space group P3_121)", "change_of_net_moment_muB": 0.0}, "structure": {"cell": {"a": 6.259, "c": 12.526}, "sites": [["Ag", "2a", 0, 0, 0], ["Zn", "4d", 0, 0.5, 0.25], ["In", "2b", 0, 0, 0.5], ["Te", "8i", 0.2472, 0.2472, 0.1335]], "relaxed_in": "r²SCAN+rVV10", "starting_structure": "a calculated one from the Materials Project"}, "ground_state": {"method": "r²SCAN+rVV10", "program": "dft", "energy_above_hull_meV_per_atom": 10, "magnetic_order": "none"}, "notes_on_the_results": {"notes": ["Relaxing moves the nearest atoms: 2 Zn by 0.59 Å outwards; 1 Ag by 0.69 Å inwards; 1 In by 0.89 Å inwards. The only distance that shortens by 0.4 Å or more, to under 3.6 Å, is Ag–In, from 4.43 to 2.79 Å.", "The crystal's gap in r²SCAN+rVV10 is 1.08 eV, and the vacancy leaves no level deep in it, and no free electrons or holes. Its filled levels lie in the valence band or near it, so any electrons that it frees lie that low, which doesn't rule out a deep donor.", "A learned potential (PET-OMat) gave DFT its first guess. It also pushed the atoms around this vacancy to look for other minima, and the lowest that it reached in that way led DFT to a higher form. From the undistorted crystal, DFT reached the same energy. Also relaxed: the same site from a pushed guess, 0.11 eV higher (its largest move is Ag's 1.37 Å and its shortest new contact is Ag–In at 2.77 Å)."]}, "run_times": {"this_property": ["The learned potential PET-OMat, relaxations of a supercell with a vacancy (63 atoms, 1 defect position): 37 s on 16 vCPUs (Intel Xeon).", "r²SCAN+rVV10 relaxation in a fixed cell, 4 runs (9 k-points): from 64 s (64 atoms, 5 steps) to 2.2 min (63 atoms, 9 steps) on 16 vCPUs (AMD EPYC), summing to 6.1 min.", "r²SCAN+rVV10 single point, 9 runs (63 atoms): from 34 s (9 k-points) to 1.8 min (9 k-points, spin-polarised) on 16 vCPUs (AMD EPYC), summing to 11 min.", "r²SCAN+rVV10 single point, 2 runs (8 atoms): 9 s (128 k-points) and 11 s (72 k-points) on 4 vCPUs (Intel Xeon).", "Together these used 4.8 vCPU-hours.", "Its runs, timed or not, include those on the perfect crystal, but not any shared ones behind its element's energy."]}}